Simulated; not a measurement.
{"formula": "Ga2O3", "space_group": "C2/m", "property": "a dopant's or impurity's charge states, levels and formation energy", "of": {"defect": "Y on Ga's site", "site": ["Ga", "4i", 0.3413, 0, 0.1856]}, "series": ["Guests on Ga's site in Ga2O3 (C2/m)", "Y on Ga's site in different crystals"], "results": {"r²SCAN": {"method": {"name": "r²SCAN supercell at one k-point, searched from several starting structures in PBEsol, corrected for its size, and set against HSE06's band edges, with the energies of the states that are stable or nearly so from a larger supercell of 160 atoms", "program": "VASP 6.6.1 for the supercells and the alignment of the band edges, and our DFT code for the host's permittivities, gap in HSE06 and competing phases, with our own scripts for the search, the relaxations and the size correction", "known_error": "As it's run here, against 16 measured levels of s and p elements on a site (12 in Si or Ge), this method was 0.09 eV off on average, or 7% of the gap (34% at worst), where guessing mid-gap is 31% off. That passed our mark. It gave no value for 2 more. The tests of the method as it's run here weren't blind: the calculation, and our rules for which values count, were refined after results on those cases had been seen, though nothing was fitted to them. Formation energies were checked only for 8 interstitial 3d metals in Si, and were 0.43 eV (16%) from measured ones on average, and mostly too low.", "formation_energies": "They are VASP's, all lowered by 0.03 eV, which is our DFT code's difference from it on single points at a charge of 0, each with its own elements. That is because VASP's PAW files here are lighter."}, "values": {"host_band_gap_in_HSE06_eV": 4.2, "stable_charges": [0], "transition_levels": [], "formation_energy_with_fermi_level_at_valence_band_top_eV": {"0": 1.39}, "formation_energy_with_fermi_level_in_mid_gap_eV": 1.39, "growth_for_these_energies": {"favours_the_defect": "most", "chemical_potentials_from_elements_at_0_K_eV": {"Y": -5.07, "Ga": -0.17}, "in_equilibrium_with": ["solid Y₃Ga₅O₁₂ from the Materials Project"]}}, "bader_charges": {"method": "Bader's partition of r²SCAN's density in our DFT code, on VASP's structures and spins, in units of e. They are usually much smaller than formal charges.", "by_the_cell's_charge": {"0": {"guest": 2.24, "atom_that_it_replaces": 2.03, "nearest_neighbours": [{"element": "O", "count": 6, "mean_charge": -1.36, "in_the_perfect_crystal": -1.33}]}}}, "second_code": {"method": "Our DFT code repeated the stable states in r²SCAN as single points on VASP's structures and spins, with its own PAW files and its own energies of the elements. It then searched each for a lower electronic state, with the spin free and the atoms held. The structures, the band edges, any change in a larger supercell and any hydrogen-like estimate are taken from the first calculation, so those aren't checked. For a localised carrier only the closed shell at its structure was repeated, since its energy is taken from that.", "formation_energy_from_the_elements_in_mid_gap": {"VASP_eV": -3.48, "dft_eV": -3.5, "difference_as_percent": -0.7}, "search_by_charge": {"0": "It found no state more than 0.05 eV lower."}}}, "HSE06": {"method": {"name": "HSE06 supercell at one k-point, with the atoms relaxed from where r²SCAN left them after a search in PBEsol, and corrected for its size, with r²SCAN's changes of energy in a larger supercell of 160 atoms", "program": "Our DFT code, after the semilocal runs in VASP 6.6.1, with our own scripts for the search, the relaxations and the size correction", "known_error": "As it's run here, against 18 measured levels of s and p elements on a site (13 in Si or Ge), this method was 0.08 eV off on average, or 9% of the gap (36% at worst), and mostly too high, where guessing mid-gap is 32% off. That passed our mark. The tests of the method as it's run here weren't blind: the calculation, and our rules for which values count, were refined after results on those cases had been seen, though nothing was fitted to them."}, "values": {"host_band_gap_eV": 4.21, "stable_charges": null, "transition_levels": [{"charges": "+1/0", "above_valence_band_eV": null, "below_conduction_band_eV": null}]}}, "DD-RSH-CAM": {"method": {"name": "DD-RSH-CAM supercell at one k-point, with the atoms relaxed from where r²SCAN left them after a search in PBEsol, and corrected for its size, with r²SCAN's changes of energy in a larger supercell of 160 atoms", "program": "Our DFT code, after the semilocal runs in VASP 6.6.1, with our own scripts for the search, the relaxations and the size correction", "known_error": "As it's run here, against 16 measured levels of s and p elements on a site (13 in Si or Ge), this method was 0.10 eV off on average, or 10% of the gap (42% at worst), and mostly too high, where guessing mid-gap is 31% off. That passed our mark. It gave no value for 2 more. The tests of the method as it's run here weren't blind: the calculation, and our rules for which values count, were refined after results on those cases had been seen, though nothing was fitted to them."}, "values": {"host_band_gap_eV": 5.72, "stable_charges": null, "transition_levels": [{"charges": "+1/0", "above_valence_band_eV": null, "below_conduction_band_eV": null}]}}}, "agreement": "This defect has settled charges or levels only in r²SCAN, so no other functional confirms them.", "formation_energy_from_the_elements_in_mid_gap": {"about": "The guest comes from its element at 0 K, and any atom that it replaces returns to its own, so no compound limits their chemical potentials. The Fermi level is in the middle of HSE06's gap, and each method has its own lowest charge there. The elements have r²SCAN's structures and magnetic orders in each method, but for weak moments and moves worth under 0.05 eV, and any change that r²SCAN found in a larger supercell is added in each. Unless it's noted otherwise, the r²SCAN and rev-vdW-DF2 values are VASP's, shifted by our DFT code's difference from it on single points in r²SCAN. The HSE06 value comes from the same code and supercells as its levels, with no dispersion forces. The rev-vdW-DF2 value comes from single points in VASP on r²SCAN's structures and spins, at each charge within 0.5 eV of the lowest in r²SCAN. HSE06's and rev-vdW-DF2's formation energies haven't been checked against measurements. HSE06's value rests on elemental Y, and a hybrid is poorly suited to a metal with partly filled d bands.", "r²SCAN": {"program": "VASP, shifted towards our DFT code", "charge": 0, "energy_eV": -3.5}, "HSE06": {"program": "our DFT code", "charge": 0, "energy_eV": -3.52, "by_charge_with_fermi_level_at_valence_band_top_eV": {"0": -3.52}}, "rev-vdW-DF2": {"program": "VASP, shifted towards our DFT code", "charge": 0, "energy_eV": -3.35}, "agreement": {"on_the_sign": "they agree", "spread_eV": 0.17, "spread_as_percent_of_the_mean_size": 5}}, "explaining_quantities": {"about": "These are for the first supercell, and the charges that came out stable, except those whose energy is only an estimate. Each functional relaxes from the last one's structure, and stops once it's predicted to gain under 8 meV more (16 in r²SCAN, after its first step), so distances may be a few hundredths of an Å off its own minimum, or still the last one's. One k-point can split bonds that should be equal, by as much as 6% for a soft centre in a narrow gap, and so a splitting of that size doesn't show a real distortion. A guest's move off its site may be false too. Orbitals are Kohn–Sham ones at the supercell's one k-point, which misses the band edges, and count from that functional's own valence-band top with no correction for the cell's charge, so they aren't transition levels. The nearest atoms needn't all be bonded.", "host_band_edges_on_r²SCAN's_structure_with_the_mean_potentials_aligned": {"r²SCAN": {"valence_band_top_eV": 0.0, "conduction_band_bottom_eV": 3.0}, "HSE06": {"valence_band_top_eV": -0.86, "conduction_band_bottom_eV": 3.34}}, "host_static_permittivity_in_r²SCAN_principal_values": [10.1, 10.5, 12.4], "r²SCAN": {"moments_and_shares": "within VASP's atomic spheres", "nearest_atoms_of_the_replaced_atom_Å": {"O": [1.94, 1.95, 1.95, 2.01, 2.07, 2.07]}, "by_charge": {"+1": {"is_settled": false, "nearest_atoms_Å": {"O": [2.14, 2.14, 2.22, 2.22, 2.3, 2.31]}, "guest_off_its_site_Å": 0.23, "largest_move_of_a_host_atom_Å": 0.35, "percent_of_the_trapped_carrier_on_the_guest": 1}, "0": {"nearest_atoms_Å": {"O": [2.15, 2.17, 2.17, 2.26, 2.3, 2.31]}, "guest_off_its_site_Å": 0.18, "largest_move_of_a_host_atom_Å": 0.31, "the_cell's_moment_μB": 0, "highest_filled_orbital": {"eV": -0.01, "percent_on_the_guest": 0}, "lowest_empty_orbital": {"eV": 3.95, "percent_on_the_guest": 1}}}}, "HSE06": {"moments_and_shares": "Hirshfeld's and Voronoi's, in our DFT code", "nearest_atoms_of_the_replaced_atom_Å": {"O": [1.94, 1.94, 1.94, 2.01, 2.08, 2.08]}, "by_charge": {"+1": {"is_settled": false, "nearest_atoms_Å": {"O": [2.13, 2.14, 2.21, 2.22, 2.3, 2.3]}, "guest_off_its_site_Å": 0.18, "largest_move_of_a_host_atom_Å": 0.36, "the_cell's_moment_μB": 1, "moment_on_the_guest_μB": 0.0, "highest_filled_orbital": {"eV": -0.05, "percent_on_the_guest": 0}, "lowest_empty_orbital": {"eV": 1.54, "percent_on_the_guest": 1}}, "0": {"is_settled": false, "nearest_atoms_Å": {"O": [2.14, 2.15, 2.15, 2.24, 2.28, 2.29]}, "guest_off_its_site_Å": 0.14, "largest_move_of_a_host_atom_Å": 0.28, "the_cell's_moment_μB": 0, "highest_filled_orbital": {"eV": -0.03, "percent_on_the_guest": 0}, "lowest_empty_orbital": {"eV": 5.17, "percent_on_the_guest": 0}}}}, "DD-RSH-CAM": {"moments_and_shares": "Hirshfeld's and Voronoi's, in our DFT code", "nearest_atoms_of_the_replaced_atom_Å": {"O": [1.94, 1.94, 1.94, 2.01, 2.08, 2.08]}, "by_charge": {"+2": {"is_settled": false, "nearest_atoms_Å": {"O": [2.1, 2.15, 2.15, 2.23, 2.23, 2.28]}, "guest_off_its_site_Å": 0.4, "largest_move_of_a_host_atom_Å": 0.97, "the_cell's_moment_μB": 0, "highest_filled_orbital": {"eV": -0.1, "percent_on_the_guest": 0}, "lowest_empty_orbital": {"eV": 6.54, "percent_on_the_guest": 1}}, "+1": {"is_settled": false, "nearest_atoms_Å": {"O": [2.13, 2.14, 2.18, 2.21, 2.29, 2.29]}, "guest_off_its_site_Å": 0.15, "largest_move_of_a_host_atom_Å": 0.32, "the_cell's_moment_μB": 1, "moment_on_the_guest_μB": 0.0, "highest_filled_orbital": {"eV": -0.05, "percent_on_the_guest": 0}, "lowest_empty_orbital": {"eV": 3.83, "percent_on_the_guest": 0}}, "0": {"is_settled": false, "nearest_atoms_Å": {"O": [2.14, 2.15, 2.15, 2.23, 2.28, 2.28]}, "guest_off_its_site_Å": 0.12, "largest_move_of_a_host_atom_Å": 0.28, "the_cell's_moment_μB": 0, "highest_filled_orbital": {"eV": -0.03, "percent_on_the_guest": 0}, "lowest_empty_orbital": {"eV": 6.73, "percent_on_the_guest": 0}}}}}, "structure": {"host": {"relaxed_in": "r²SCAN", "relaxed_by": "our DFT code", "cell": {"a": 12.256, "b": 3.04, "c": 5.809, "beta": 103.81}, "sites": [["Ga", "4i", 0.0905, 0, 0.2948], ["Ga", "4i", 0.3413, 0, 0.1856], ["O", "4i", 0.1642, 0, 0.6091], ["O", "4i", 0.1733, 0, 0.0635], ["O", "4i", 0.4963, 0, 0.7562]], "starting_structure": "a measured one from the Crystallography Open Database"}, "defect_in_r²SCAN": {"supercell_vectors_Å": [[7.517, 1.52, -5.638], [-6.128, 7.599, -0.002], [4.74, 7.599, 5.643]], "the_16_nearest_atoms_from_the_guest_by_charge_Å": {"+1, not settled": [["O", -0.44, 1.8, 1.06], ["O", -0.45, -1.8, 1.07], ["O", -2.0, 0.0, -0.96], ["O", 2.21, 0.01, -0.11], ["O", 0.16, -1.62, -1.63], ["O", 0.16, 1.63, -1.64], ["O", 1.12, 0.01, 2.7], ["Ga", 0.02, -3.12, -0.22], ["Ga", 0.02, 3.14, -0.24], ["Ga", 0.17, -1.59, 2.77], ["Ga", 0.15, 1.6, 2.77], ["Ga", -1.71, -1.52, -2.32], ["Ga", -1.71, 1.54, -2.32], ["Ga", -3.29, 0.0, 0.37], ["O", -2.72, -0.02, 2.13], ["Ga", 3.08, -1.59, 0.39]], "0": [["O", 2.14, 0.01, 0.19], ["O", -0.48, -1.78, 1.13], ["O", -0.48, 1.79, 1.12], ["O", -2.06, 0.0, -0.93], ["O", 0.13, -1.64, -1.61], ["O", 0.13, 1.65, -1.61], ["O", 1.06, 0.0, 2.9], ["Ga", -0.02, -3.12, -0.17], ["Ga", -0.02, 3.12, -0.18], ["Ga", -1.76, -1.53, -2.26], ["Ga", -1.76, 1.53, -2.26], ["Ga", 0.1, -1.59, 2.84], ["Ga", 0.1, 1.59, 2.84], ["Ga", -3.33, 0.0, 0.43], ["Ga", 3.01, -1.56, 0.48], ["Ga", 3.01, 1.58, 0.47]]}}}, "notes": {"on all the methods": ["Charges from +2 to −2 were calculated, in a supercell of 80 atoms whose images lie 9.5 Å apart. There, at one mean-value k-point, away from Γ, VASP relaxed 65 defect structures with PBEsol, and then, with r²SCAN, the best at each charge that the defect held. A relaxation stops, often at its first step in the second functional, once it is predicted to gain under 4 meV more in the first or 8 meV in the second (16 after its first step), and that gain is counted. One that runs out of steps may have up to 50 meV left. The size correction (after Kumagai and Oba) uses a static permittivity of 10.1 to 12.5 by axis. Of the structures in PBEsol, 4 began from random distortions on the reported site, at a charge of 0. Where PBEsol left other forms near the best there, the lowest few were relaxed in r²SCAN too. Last, one in PBEsol began from the best structure of a nearby charge. That stage found no clearly lower state that is counted. Each of two sites of Ga had its own search through the charges. The numbers here are for the site Ga2, on which the defect costs least in r²SCAN, to within 0.1 eV, in mid-gap.", "The levels on the other site are only for information, and are from r²SCAN's energies in the first supercell, counted from HSE06's valence-band top. On Ga1 it costs 0.84 eV more in mid-gap, and has (+1/0) at 0.84 eV.", "An electron that might trap itself beside it wasn't sought.", "Only the nearest neighbours are listed, so longer bonds may be left out.", "An element's sites are numbered in the order in which the structure lists them.", "Every value leaves out spin–orbit coupling, which in r²SCAN hardly changes the host's gap.", "The host was relaxed with its symmetry kept. On a coarser k-mesh that both codes took, VASP's gap with the supercell's PAW files differs from our DFT code's in HSE06 by −0.022 eV (−0.5%), and in DD-RSH-CAM by −0.020 eV (−0.4%).", "DD-RSH-CAM's share of exact exchange comes from the electronic permittivity in r²SCAN, and wasn't made self-consistent. Fitted to the screening in the random-phase approximation on r²SCAN's bands, its inverse range is 1.48 Å⁻¹.", "The search can still miss a lower structure. In 91 settled defects of a random sample, twelve further random starting structures at each charge that they held lowered the least energy at some Fermi level by over 0.1 eV in 11, in r²SCAN's first supercell. The median of those falls was 0.4 eV (17% of the gap), and the largest 1.9 eV. Counting unstable charges too, 27 of 424 states fell by over 0.1 eV. This record's values include no such further random structures.", "To scale any error here, 0.1 eV is 2.4% of this crystal's gap in HSE06. The tests and other runs of ours that the methods' notes cite mostly used earlier builds of the programs."], "on r²SCAN": ["Aligned by the mean electrostatic potential, HSE06's valence-band top lies 0.86 eV below r²SCAN's, and its conduction-band bottom 0.34 eV above r²SCAN's, whose gap is 3.00 eV with the supercell's settings. Unless it is said below, a deep level stays put while those edges move, so its depth changes by that edge's shift.", "With r²SCAN, VASP also relaxed the states that are stable or nearly so in a larger supercell, of 160 atoms whose images lie 12.2 Å apart, and corrected them likewise. That changed their energies by −0.02 eV at +1 with the hole trapped, −0.02 eV at +1 with the hole trapped in another way and −0.03 eV at 0. The results include those changes, while the structures and the relaxation that follows a capture are the first cell's. Any other charge takes the change of the nearest one that was repeated without a trapped carrier. Counting from the valence-band top, the first cell alone gave (+1/0) at 0.68 eV. Not all of that is settled.", "At a charge of 0, it has 6 O at 2.15 to 2.31 Å, where Ga had 6 O at 1.94 to 2.08 Å. At a charge of +1 the defect has the localised hole. It is shared by two O, which close from 2.79 to 2.36 Å and hold 48% and 36% of its orbital.", "The following capture's numbers are only for information, and aren't settled, since the energy of one of its two charges isn't. At a charge of +1 the defect can capture an electron from the conduction-band bottom, which frees 3.52 eV. The atoms then move, by 2.2 amu^½ Å in mass-weighted distance, and give 1.18 eV to phonons, so the emission peaks at 2.34 eV. Of that relaxation, 0.33 eV is the correction for the cell's size, mostly for the ions' polarisation beyond it. The motion and its forces are only those within the cell. By the forces that set off that motion, the phonons' mean energy is 57 meV, and so the Huang–Rhys factor is 21. That makes the band 0.61 eV wide at half its height in the cold, and 0.68 eV at 300 K. The two states' parabolas cross 1.2 eV up, which is the classical barrier to capture without light. Any error in HSE06's gap passes into these energies.", "A hole traps itself beside it by 0.67 eV, and in the perfect crystal by 0.68 eV, so the defect hardly binds it, and the energy and levels at a charge of +1 aren't counted.", "These numbers aren't settled, and are only for information. With the Fermi level at the valence-band top, the formation energy came out at 1.72 eV at a charge of +2 and 0.72 eV at +1. A localised carrier's energy is from an orbital of the distorted cell without it, and moves with its band edge from r²SCAN to HSE06. Counted from the valence-band top, the runs put the level (+1/0) at 0.67 eV.", "O₂ is taken as no richer than at 1000 K and 1 bar, and all else is at 0 K.", "HSE06 often makes so wide a gap too narrow, by a few tenths of an eV or, in the widest, by over 2 eV, so levels may lie further from one edge or both than is given, and one just inside the true gap may be missed. The edges' error also passes into the formation energies of charged states, and of those with a shallow or localised carrier.", "The chemical potentials rest on energies at 0 K in r²SCAN, by our DFT code, of the elements, the host and any competing phases, each relaxed within its symmetry and searched for lower magnetic states in small cells. Those phases were picked from lists of known and predicted crystals by earlier calculations and learned potentials' estimates, so one may have been missed. Unmeasured cells that seem to be only the host with a little of the guest weren't counted.", "The formation energy depends only on the difference between the two chemical potentials, and other pairs may give the same."], "on HSE06": ["Our DFT code then relaxed the perfect cell and three of the defect's structures in HSE06, on the same lattice. The perfect cell's atoms moved by up to 0.02 Å, which gained 0.03 eV, and the defect's structures were given the same moves beforehand. The valence-band top and the gap of 4.21 eV are HSE06's by our DFT code for the crystal's own cell, whose atoms were relaxed likewise, but on a k-mesh and with its symmetry kept. That widened the gap by 0.01 eV.", "The study in r²SCAN has these doubts. A hole traps itself beside it by 0.67 eV, and in the perfect crystal by 0.68 eV, so the defect hardly binds it, and the energy and levels at a charge of +1 aren't counted. The hybrid started only from its structures, so a level beside a charge of +1 isn't settled here either.", "At each structure's end our DFT code searched for a lower electronic state, with the net spin free. The atoms were held in that search, so it can miss a state that is lower only once they have moved. For the states that count it found none more than 0.03 eV lower.", "With r²SCAN, VASP also relaxed the states that are stable or nearly so in a larger supercell, of 160 atoms whose images lie 12.2 Å apart, and corrected them likewise. That changed their energies by −0.02 eV at +1 and −0.03 eV at 0. HSE06 wasn't run in that cell, and its energies at those charges are given the same changes. Any other charge takes the change of the nearest one that was repeated without a trapped carrier. Where its own hole is spread and not trapped, that state takes the change of the one without it.", "As the Fermi level rises through the gap, the defect's charge seems to go from +1 to 0. (+1/0) isn't settled, and came out 0.23 eV above the valence-band top and 3.97 eV below the conduction-band bottom. No negative state was found to be stable in the gap.", "Counting from the valence-band top, the study from r²SCAN's energies, in HSE06's gap of 4.20 eV on r²SCAN's structure, has (+1/0) at 0.67 eV. That study's energy at a charge of +1 isn't plain r²SCAN's, whose self-interaction tends to spread a carrier. The trapped hole's energy is taken from its orbital, as calculated in the same structure without that carrier. Not all of that study's levels are settled.", "At a charge of 0, it has 6 O at 2.14 to 2.29 Å, where Ga had 6 O at 1.94 to 2.08 Å. At a charge of +1, with one unpaired electron and 88% of the atoms' spin on two O, it has 6 O at 2.13 to 2.30 Å, where Ga had 6 O at 1.94 to 2.08 Å.", "At a charge of +2 it can rearrange, but the best such structure that was found misses being stable by 0.25 eV where it comes nearest: it has 6 O at 2.08 to 2.29 Å, where Ga had 6 O at 1.94 to 2.08 Å, and lies 0.4 Å off the site, and 2 O atoms have moved 0.9 Å off their sites, and two O have formed a bond of 1.47 Å.", "The defect's own relaxation in HSE06 gained 0.07 eV at +2, 0.03 eV at +1 and 0.03 eV at 0. With self-interaction taken out, the study in r²SCAN traps a hole 0.67 eV from the valence-band top, at a charge of +1. Methods can differ by half an eV or more on such a carrier, even on one structure.", "The following capture's numbers are only for information, and aren't settled, since its level isn't. At a charge of +1 the defect can capture an electron from the conduction-band bottom, which frees 3.97 eV. The atoms then move, by 2.4 amu^½ Å in mass-weighted distance, and give 1.38 eV to phonons, so the emission peaks at 2.59 eV. Of that relaxation, 0.33 eV is the correction for the cell's size, mostly for the ions' polarisation beyond it. The motion and its forces are only those within the cell. By the forces that set off that motion, the phonons' mean energy is 59 meV, and so the Huang–Rhys factor is 24. That makes the band 0.67 eV wide at half its height in the cold, and 0.74 eV at 300 K. The two states' parabolas cross 1.2 eV up, which is the classical barrier to capture without light. Any error in HSE06's gap passes into these energies.", "HSE06 often makes so wide a gap too narrow, by a few tenths of an eV or, in the widest, by over 2 eV, so levels may lie further from one edge or both than is given, and one just inside the true gap may be missed.", "The search can miss holes that are trapped on separate anions, and the hybrid was given a further start for them only where its notes say so, on one choice of atoms. So a state with several holes may lie lower than any here, by some tenths of an eV or more, which would move or add levels on the valence band's side."], "on DD-RSH-CAM": ["Our DFT code then relaxed the perfect cell and three of the defect's structures in DD-RSH-CAM, on the same lattice. The perfect cell's atoms moved by up to 0.06 Å, which gained 0.18 eV, and the defect's structures were given the same moves beforehand. The valence-band top and the gap of 5.72 eV are DD-RSH-CAM's by our DFT code for the crystal's own cell, whose atoms were relaxed likewise, but on a k-mesh and with its symmetry kept. That widened the gap by 0.04 eV. DD-RSH-CAM's share of exact exchange falls from 100% at short range to 26% at long range, which is the inverse of the crystal's electronic permittivity, and is half way between at 0.3 Å.", "The study in r²SCAN has these doubts. A hole traps itself beside it by 0.67 eV, and in the perfect crystal by 0.68 eV, so the defect hardly binds it, and the energy and levels at a charge of +1 aren't counted. The hybrid started only from its structures, so a level beside a charge of +1 isn't settled here either.", "At a charge of +2, some of the holes are in a bond between the host's own O atoms. In DD-RSH-CAM the lowest such bond that we found in the perfect crystal, calculated likewise, has its own level (+2/0) 1.40 eV above the valence-band top. The defect's state in DD-RSH-CAM lies 0.65 eV higher than it would with such holes in such bonds far away (by that bond's energy in the first supercell), so they are taken as the host's, and that method counts no charge from +2 up. Whether a charge more positive than +1 is stable isn't known.", "At each structure's end our DFT code searched for a lower electronic state, with the net spin free. The atoms were held in that search, so it can miss a state that is lower only once they have moved. For the states that count it found none more than 0.03 eV lower.", "With r²SCAN, VASP also relaxed the states that are stable or nearly so in a larger supercell, of 160 atoms whose images lie 12.2 Å apart, and corrected them likewise. That changed their energies by −0.02 eV at +1 and −0.03 eV at 0. DD-RSH-CAM wasn't run in that cell, and its energies at those charges are given the same changes. Any other charge takes the change of the nearest one that was repeated without a trapped carrier. Where its own hole is spread and not trapped, that state takes the change of the one without it.", "As the Fermi level rises through the gap, the defect's charge seems to go from +2 to +1, then 0. (+2/+1) isn't settled, and came out 0.83 eV above the valence-band top and 4.90 eV below the conduction-band bottom. (+1/0) isn't settled, and came out 1.34 eV above the valence-band top and 4.38 eV below the conduction-band bottom. No negative state was found to be stable in the gap.", "Counting from the valence-band top, the study from r²SCAN's energies, in HSE06's gap of 4.2 eV, has (+1/0) at 0.67 eV. That puts (+1/0) 3.52 eV below HSE06's conduction-band bottom. That study's energy at a charge of +1 isn't plain r²SCAN's, whose self-interaction tends to spread a carrier. The trapped hole's energy is taken from its orbital, as calculated in the same structure without that carrier. Not all of that study's levels are settled.", "At a charge of 0, it has 6 O at 2.14 to 2.28 Å, where Ga had 6 O at 1.93 to 2.08 Å. At a charge of +1, with one unpaired electron and 81% of the atoms' spin on one O, it has 6 O at 2.13 to 2.29 Å, where Ga had 6 O at 1.93 to 2.08 Å. At a charge of +2, it has 6 O at 2.10 to 2.28 Å, where Ga had 6 O at 1.93 to 2.08 Å, and lies 0.4 Å off the site, and 2 O atoms have moved 1.0 Å off their sites, and two O have formed a bond of 1.44 Å.", "The defect's own relaxation in DD-RSH-CAM gained 0.17 eV at +2, 0.17 eV at +1 and 0.05 eV at 0. With self-interaction taken out, the study in r²SCAN traps a hole 0.67 eV from the valence-band top, at a charge of +1. Methods can differ by half an eV or more on such a carrier, even on one structure.", "The following capture's numbers are only for information, and aren't settled, since its level isn't. At a charge of +1 the defect can capture an electron from the conduction-band bottom, which frees 4.38 eV. The atoms then move, by 2.9 amu^½ Å in mass-weighted distance, and give 1.50 eV to phonons, so the emission peaks at 2.88 eV. Of that relaxation, 0.33 eV is the correction for the cell's size, mostly for the ions' polarisation beyond it. The motion and its forces are only those within the cell. By the forces that set off that motion, the phonons' mean energy is 54 meV, and so the Huang–Rhys factor is 28. That makes the band 0.67 eV wide at half its height in the cold, and 0.76 eV at 300 K. The two states' parabolas cross 1.4 eV up, which is the classical barrier to capture without light. Any error in DD-RSH-CAM's gap passes into these energies.", "In our tests on oxides of Zn, Cd or main-group metals, DD-RSH-CAM's gap was usually wider than the measured one, in nine of them by 0.7 eV on average. So this gap may be too wide, and levels may lie nearer one edge or both than is given.", "The search can miss holes that are trapped on separate anions, and the hybrid was given a further start for them only where its notes say so, on one choice of atoms. So a state with several holes may lie lower than any here, by some tenths of an eV or more, which would move or add levels on the valence band's side.", "This Y has no valence electron left to give once the defect's charge is 0, so at +2 the further holes are on the host's atoms."]}, "run_times": ["HSE06 single point, with a search for lower states, in our DFT code (80 atoms): 228 s on 8 vCPUs (AMD EPYC).", "HSE06 relaxation, with a search for lower states, in our DFT code (80 atoms): 163 s on 8 vCPUs (AMD EPYC).", "HSE06 band edges of the host in our DFT code (10 atoms): 18 s on 16 vCPUs (AMD EPYC).", "HSE06 relaxation of the host's own cell in our DFT code (10 atoms): 97 s on 8 vCPUs (Intel Xeon).", "HSE06 band edges of the host in our DFT code (10 atoms): 29 s on 8 vCPUs (AMD EPYC).", "HSE06 relaxation, with a search for lower states, in our DFT code, 3 runs (80 atoms): 18 to 24 s each on one H200.", "DD-RSH-CAM single point, with a search for lower states, in our DFT code (80 atoms): 378 s on 8 vCPUs (AMD EPYC).", "DD-RSH-CAM relaxation, with a search for lower states, in our DFT code (80 atoms): 300 s on 8 vCPUs (AMD EPYC).", "DD-RSH-CAM band edges of the host in our DFT code (10 atoms): 24 s on 16 vCPUs (AMD EPYC).", "DD-RSH-CAM relaxation of the host's own cell in our DFT code (10 atoms): 240 s on 8 vCPUs (Intel Xeon).", "DD-RSH-CAM band edges of the host in our DFT code (10 atoms): 210 s on 8 vCPUs (Intel Xeon).", "DD-RSH-CAM relaxation, with a search for lower states, in our DFT code (80 atoms): 29 s on one H100.", "DD-RSH-CAM relaxation, with a search for lower states, in our DFT code, 2 runs (80 atoms): 27 to 42 s each on one H200.", "HSE06 single point, with a search for lower states, in our DFT code (80 atoms): 12 s on one H100.", "DD-RSH-CAM single point, with a search for lower states, in our DFT code (80 atoms): 18 s on one H200.", "HSE06 single point of a reference in our DFT code, 2 runs (2 to 4 atoms): 32 to 37 s each on 8 vCPUs (AMD EPYC).", "r²SCAN single point, with a search for lower states, in our DFT code, 3 runs (80 atoms): 51 to 76 s each on 8 vCPUs (AMD EPYC).", "r²SCAN single point of a reference in our DFT code, 2 runs (2 to 4 atoms): 4 to 11 s each on 8 vCPUs (AMD EPYC, Intel Xeon)."]}